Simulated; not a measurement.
{"formula": "CaTcIrSi2", "space_group": "I-4m2", "property": "optical response and colour of a metal", "method": {"name": "r²SCAN", "program": "dft", "known_error": "In our tests on 21 metals, its reflectance near 633 nm missed the measured one by 4 percentage points in the median, but by 19 to 28 in copper, TiN and AuAl₂, and in an earlier test by 38 in VN."}, "notes": ["The spectrum is that of independent particles, without local fields or spin–orbit coupling. The free electrons' damping isn't calculated, but taken as 0.1 eV. The transitions between bands are smeared by 0.1 eV, and their lifetimes, which would smooth peaks and dips, are left out.", "A reflectance is a flat surface's at normal incidence, and the colour is that of its mirror reflection in daylight. They and ε are means over polarisations. The film is free-standing and has that mean ε, and the sunlight is AM1.5G. The sphere is far smaller than the wavelength, and a value for a range is a mean over photon energy.", "The lowest plasmon is taken as the first energy at which ε₁ rises through zero with an ε₂ under 2, or under 5 if that zero is sharp. The strongest peak of energy loss can lie far higher. Over 8 eV ε₁ often grazes zero, so the plasmon can be many eV wide, and another zero could have counted. Its energy hasn't been tested against measurement."], "values": {"unscreened_plasma_energy_of_free_electrons_eV": 2.63, "least_unscreened_plasma_energy_over_polarisations_eV": 1.41, "polarisation_of_plasmon_and_onset": "across c", "lowest_plasmon_eV": 19.64, "interband_onset_eV": null, "reflectance_percent": {"450 nm": 43, "550 nm": 48, "633 nm": 49, "650 nm": 50}, "permittivity_at_633_nm": {"ε1": 0.82, "ε2": 16}, "interband_ε2": {"0.5 eV": 31, "0.75 eV": 35, "1 eV": 23, "1.25 eV": 23, "1.5 eV": 21, "2 eV": 15, "3 eV": 10, "5 eV": 7.6}, "colour_CIELAB": {"L*": 74, "a*": 0, "b*": 5, "C*": 5}, "sunlight_absorbed_by_an_opaque_piece_percent": 50, "daylight_through_a_10_nm_film_percent": 31, "width_of_hyperbolic_range_eV": 0.0, "absorption_of_a_small_sphere_in_water_um2_per_um3": {"400 to 700 nm": 18, "700 to 1350 nm": 5.5}, "mean_interband_ε2_from_800_to_2500_nm": 27}, "structure": {"cell": {"a": 4.204, "c": 9.694}, "sites": [["Ca", "2a", 0, 0, 0], ["Tc", "2c", 0, 0.5, 0.25], ["Ir", "2d", 0, 0.5, 0.75], ["Si", "4e", 0, 0, 0.3669]], "relaxed_in": "r²SCAN", "starting_structure": "a calculated one from the Alexandria database"}, "ground_state": {"method": "r²SCAN", "program": "dft", "energy_above_hull_meV_per_atom": 0, "magnetic_order": "none"}, "notes_on_the_results": {"notes": ["The free electrons' plasma energy is 2.63 eV (3.1 across c and 1.4 along c). The plasmon is given for light polarised across c, where the crystal conducts best. That polarisation's ε₁ first rises through zero at 0.46 eV, but with an ε₂ of 44 that is too damped to count as a plasmon. The lowest zero that is sharp, or has little loss, is the plasmon at 19.64 eV.", "For light polarised across c, the ε₂ of the transitions between bands is already over 1 at 0.3 eV, the lowest energy that is looked at, so no onset is given. A clear window, in which it stays under 1 just above the plasmon, is looked for only where the plasmon lies under 5 eV.", "At 633 nm, by axis, ε is 3.4 + 14i across c and −4.4 + 19i along c. Depending on the polarisation, it reflects 44% across c and 58% along c, a contrast of 14 points.", "The absorption of a small sphere of it in water has no strong, clear peak between 0.5 and 5 eV, but rises to 41 μm² per μm³ by 5 eV. The sphere's plasmon needs ε₁ near −3.5 and a small ε₂.", "From 1.77 eV to 2.60 eV, ε₁ is negative for one polarisation and positive for another, and that is the widest of several such stretches. But to count as hyperbolic it has to be larger in size than ε₂ in both, and no such range is 0.05 eV wide. Within that stretch it comes nearest at 2.16 eV, where ε is 4.2 + 15i across c and −3.2 + 14i along c."]}, "run_times": {"this_property": ["r²SCAN single point with independent-particle optics (5 atoms, 800 k-points, 400-point k-mesh for the optics, 68 bands, k·p interpolation between the k-points): 65 s on 4 vCPUs (Intel Xeon)."]}}